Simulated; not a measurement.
{"material": "amorphous Ga₁₇Sb₁₅Te₆₂Se₆", "nominal_atomic_percent": {"Ga": 17.0, "Sb": 15.0, "Se": 6.0, "Te": 62.0}, "how_its_cells_were_made": "A learned potential (a NEP) cooled 6 melts of about 100 atoms (starting temperature 1200 K) at 0.7 K/ps, under 0.3 GPa, and another, PET-MAD, annealed them. VASP, in r²SCAN+rVV10 without spin, then relaxed each glass's atoms and volume at 0 K. The melts were cooled under a load, which was chosen to bring six trial glasses near their measured densities. So fast a quench leaves more disorder than a real glass has, and the composition may really crystallise or unmix.", "cells": 6, "density": {"method": "The volume that VASP's r²SCAN+rVV10 gave after the learned potential's quench.", "known_error": "It was about 4% under the measured density in 32 chalcogenide glasses and films.", "g_per_cm3": 5.59}, "thermal_conductivity": {"method": "Calculated by the harmonic theory of Allen and Feldman, in r²SCAN+rVV10 without spin, by our plane-wave PAW DFT code. That relaxed each cell's atoms again at its volume, to 0.003 eV/Å, and found its force constants by perturbation theory, at 420 eV and Γ. They were interpolated to 4×4×4 wavevectors, with the long-ranged forces of the Born charges. Those forces are left out in cells 1, 2 and 3, where the filled and empty levels at that k-point, which may be a defect's, lie within 0.5 eV, and the levels there are smeared by 0.05 eV. A mode's diffusivity sums its couplings to the others by the heat flux, and we gave that sum's delta function a Gaussian's standard deviation of 0.29 to 0.3 meV, which is four spacings of the lower half of the modes. The modes have Bose–Einstein statistics, and the structure is frozen at every temperature. Anharmonicity, the long free paths of sound waves, any electrons' heat and a film's interfaces are left out.", "known_error": "It usually reads low, and it failed its check on changes. For about 35 chalcogenide glasses and films at room temperature, it gave a median of about 0.75 of the measured value, and 0.6 to 1.15 for eight in ten. Most bulk selenides read about 0.7, as did Ge₂Sb₂Te₅, the best-measured film, while one laboratory's films and two Te-rich glasses mostly read high. It followed the changes among bulk Ge–Ga–Se glasses, but among like tellurides it did worse than assuming none. Other temperatures are unchecked, and many such glasses soften or crystallise below 600 K.", "numerical_tests": "In tests on about ten chalcogenide cells, another k-point moved the value at 300 K by up to 4%, and the recommended 500 eV by about 1% at most. Leaving out the Born charges' forces lowered it by 2 to 6%. VASP's force constants, with our own sum, gave 7% more in one cell. Twice the atoms moved GeSe₂'s by −1 ± 3%.", "cautions": ["Some of these results are doubtful; see the notes after them."], "at_300_k_w_per_m_k": 0.143, "its_standard_error_over_the_cells": 0.004, "by_cell_at_300_k_w_per_m_k": {"1": 0.151, "2": 0.152, "3": 0.133, "4": 0.133, "5": 0.151, "6": 0.136}, "thermal_diffusivity_at_300_k_mm2_per_s": 0.12, "by_temperature_w_per_m_k": {"100 K": 0.134, "150 K": 0.139, "200 K": 0.141, "250 K": 0.142, "300 K": 0.143, "400 K": 0.143, "500 K": 0.143, "600 K": 0.144}, "notes_on_the_results": {"cautions": ["In cells 2, 5 and 6, some interpolated modes away from Γ are imaginary, and are left out.", "In cells 2 and 5, halving or doubling the Gaussian changes the value at 300 K by 11%.", "In cells 2 and 5, halving or doubling the Gaussian changes the value at 100 K by 12%."]}}, "minimum_thermal_conductivity": {"method": "Cahill and Pohl's formula, for comparison, with the speeds of sound from Voigt's averages of VASP's r²SCAN+rVV10 elastic constants. For those a learned potential proposed how the ions follow a strain.", "known_error": "It reads high. For about 35 chalcogenides, the value at 300 K was a median 1.3 times the measured one, and 1.1 to 2.1 for eight in ten. Such cells' Young's moduli average about 14% under the measured ones, so the speeds are probably a little low.", "longitudinal_and_transverse_speeds_km_per_s": [2.32, 1.26], "at_300_k_w_per_m_k": 0.25, "at_high_temperature_w_per_m_k": 0.26}, "thermodynamics": {"method": "Our harmonic sums over the same r²SCAN+rVV10 modes of our DFT code, at constant volume.", "known_error": "They weren't checked against measurements. They leave out anharmonicity, expansion, the glass transition and the configurational entropy.", "heat_capacity_j_per_g_k": {"100 K": 0.176, "150 K": 0.197, "200 K": 0.206, "250 K": 0.21, "300 K": 0.213, "400 K": 0.215, "500 K": 0.217, "600 K": 0.217}, "vibrational_entropy_at_300_k_j_per_k_and_mole_of_atoms": 47.4, "zero_point_energy_mev_per_atom": 19.6}, "vibrations": {"method": "Our sums over the same harmonic r²SCAN+rVV10 modes and Allen–Feldman diffusivities of our DFT code, with the cells pooled. A participation ratio is 1 where all atoms share a mode's energy equally.", "known_error": "They weren't checked against measurements. In four cells of various glasses, VASP's wavenumbers agreed within about 5 cm⁻¹ (root mean square). So small a cell describes the lowest band poorly, and overstates a localised mode's participation ratio.", "columns": ["per cent of the modes", "their mean diffusivity in mm²/s", "per cent of the conductivity at 300 K", "their mean participation ratio at Γ", "per cent of the infrared intensity at Γ, by the Born charges of cells 4, 5 and 6"], "by_wavenumber_per_cm": {"0 to 20": [2.9, 0.554, 14.0, 0.39, 1.1], "20 to 40": [11.2, 0.28, 26.8, 0.46, 3.7], "40 to 60": [15.1, 0.187, 24.0, 0.46, 8.2], "60 to 80": [15.0, 0.138, 17.7, 0.46, 10.4], "80 to 100": [10.5, 0.088, 7.8, 0.34, 8.9], "100 to 120": [6.2, 0.046, 2.4, 0.17, 12.5], "120 to 140": [8.8, 0.042, 3.0, 0.21, 11.8], "140 to 160": [9.0, 0.031, 2.3, 0.17, 10.1], "160 to 180": [6.8, 0.018, 1.0, 0.1, 5.2], "180 to 200": [4.5, 0.012, 0.4, 0.07, 7.5], "200 to 220": [4.4, 0.012, 0.4, 0.07, 8.1], "220 to 240": [3.5, 0.009, 0.2, 0.06, 7.7], "240 to 260": [1.6, 0.003, 0.0, 0.04, 3.6], "260 to 280": [0.5, 0.001, 0.0, 0.03, 0.9], "280 to 300": [0.1, 0.0, 0.0, 0.02, 0.2]}}, "dielectric_response": {"method": "Perturbation theory in r²SCAN+rVV10 by our DFT code, on one shifted k-point, with the ions' part from the harmonic modes at Γ. One soft mode can dominate that part in a cell, so these are medians over cells 4, 5 and 6.", "known_error": "These weren't checked against measurements, and defect levels in a quenched cell's gap can inflate them. In 99 chalcogenide cells the electronic constant was a median 6% above that of a method in VASP, and the static one 9%. In cells 4, 5 and 6, the program warned that the k-points may be too few for this response.", "electronic_dielectric_constant": 14.5, "static_dielectric_constant": 34.7, "mean_born_charges_e": {"Ga": 2.43, "Sb": 3.11, "Se": -2.43, "Te": -1.19}}, "run_times": ["r²SCAN+rVV10 relaxation, perturbation theory and Allen–Feldman sums in our DFT code, 3 runs (100 atoms): 4,234 to 5,036 s each on 16 vCPUs (AMD EPYC).", "r²SCAN+rVV10 relaxation, perturbation theory with a field and Allen–Feldman sums in our DFT code, 3 runs (100 atoms): 4,249 to 5,407 s each on 16 vCPUs (AMD EPYC)."]}